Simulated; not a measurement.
{"formula": "LaY3O6", "space_group": "C2", "property": "point defect", "of": {"defect": "interstitial Y"}, "method": {"name": "r²SCAN supercell at one k-point, searched from several starting structures in PBEsol, corrected for its size, and set against HSE06's band edges", "program": "VASP 6.6.1, with our DFT code for the band edges and the permittivity, and pydefect 0.10.1 for the correction"}, "notes": ["Charges from +3 to −3 were calculated, in a supercell of 80 atoms whose images lie 10.8 Å apart. There, at one mean-value k-point, away from Γ, VASP relaxed 22 defect structures with PBEsol, and then, with r²SCAN, the best at each charge that the defect held. A relaxation stops, often at its first step in the second functional, once it is predicted to gain under 4 meV more in the first or 8 meV in the second, and that gain is counted. One that runs out of steps may have up to 50 meV left. The size correction (after Kumagai and Oba) uses a static permittivity of 14.0 to 14.2 by axis.", "Each charge's spin was chosen at a k-point that splits degenerate levels, and in PBEsol unless another came close there, so a higher one may be the true one. Only its likeliest places were calculated, so a lower one may have been missed. Only the nearest neighbours are listed, so longer bonds may be left out.", "The remaining notes are on the crystal's structure and ground state.", "The gap in r²SCAN is typically 20 to 30% too narrow, by our tests."], "caution": "Some of these results are doubtful; see the notes after them.", "values": {"stable_charges": null, "transition_levels": null, "formation_energy_with_fermi_level_at_valence_band_top_eV": null, "formation_energy_with_fermi_level_in_mid_gap_eV": null}, "structure": {"cell": {"a": 15.293, "b": 10.789, "c": 10.785, "beta": 134.85}, "sites": [["La", "2a", 0, 0, 0], ["La", "2a", 0, 0.4939, 0], ["La", "4c", 0.03, 0.7764, 0.2831], ["Y", "2b", 0, 0.0609, 0.5], ["Y", "2b", 0, 0.5543, 0.5], ["Y", "4c", 0.0344, 0.2758, 0.7812], ["Y", "4c", 0.2415, 0.2789, 0.7386], ["Y", "4c", 0.2485, 0.5261, 0.9667], ["Y", "4c", 0.2487, 0.0262, 0.5339], ["Y", "4c", 0.2497, 0.2742, 0.249], ["O", "4c", 0.1056, 0.4049, 0.7045], ["O", "4c", 0.114, 0.1517, 0.0087], ["O", "4c", 0.1152, 0.1755, 0.4747], ["O", "4c", 0.1156, 0.9096, 0.5266], ["O", "4c", 0.1232, 0.3699, 0.2684], ["O", "4c", 0.1227, 0.6482, 0.2189], ["O", "4c", 0.123, 0.6698, 0.7568], ["O", "4c", 0.1317, 0.8761, 0.993], ["O", "4c", 0.1519, 0.1361, 0.7811], ["O", "4c", 0.1534, 0.6302, 0.5256], ["O", "4c", 0.1565, 0.4112, 0.0219], ["O", "4c", 0.1591, 0.9171, 0.2917]], "relaxed_in": "r²SCAN", "starting_structure": "a guess, made by putting other elements into another crystal's structure, and relaxing or resizing it with learned potentials"}, "ground_state": {"method": "r²SCAN", "program": "our DFT code", "energy_above_hull_meV_per_atom": 22, "magnetic_order": "none"}, "notes_on_the_results": {"notes": ["The band edges are HSE06's, by our DFT code, 5.2 eV apart. Aligned by the mean electrostatic potential, HSE06's valence-band top lies 0.72 eV below r²SCAN's, and its conduction-band bottom 0.29 eV above r²SCAN's, whose gap is 4.18 eV with the supercell's settings. Unless it is said below, a deep level stays put while those edges move, so its depth changes by that edge's shift.", "The defect's levels aren't settled, since at a charge of −1 a run didn't finish or didn't settle.", "The study goes on without counting those runs of the defect, so none of the numbers below is settled. As the Fermi level rises through the gap, the defect's charge goes from +3 to +2, then +1, then 0, then −2. (+3/+2) lies 3.71 eV above the valence-band top and 1.48 eV below the conduction-band bottom. (+2/+1) lies 4.22 eV above the valence-band top and 0.97 eV below the conduction-band bottom. (+1/0) lies 4.41 eV above the valence-band top and 0.78 eV below the conduction-band bottom. (0/−2) lies 4.89 eV above the valence-band top and 0.30 eV below the conduction-band bottom. It takes more than one electron at once (negative U), and there the charge −1 lies 0.74 eV higher.", "At a charge of +3, it has 5 O at 2.08 to 2.53 Å. At a charge of +2, with one unpaired electron and 66% of the atoms' spin on two Y, it has 6 O at 2.19 to 2.60 Å. At a charge of +1, with two unpaired electrons and 38% of the atoms' spin on one Y and one La, it has 6 O at 2.16 to 2.54 Å. At a charge of 0, with one unpaired electron and 48% of the atoms' spin on three Y and one La, it has 6 O at 2.17 to 2.53 Å. At a charge of −2, with one unpaired electron, it has 6 O at 2.16 to 2.47 Å, and one Y atom has moved 0.7 Å away from it.", "Formation energy, not settled: 0.17 eV with the Fermi level in mid-gap (−7.62 eV at the valence-band top and 4.11 eV at the conduction-band bottom), under the conditions of growth that favour the defect most, with a chemical potential, counted from the element at 0 K, of −0.47 eV for Y, in equilibrium with elemental La, solid La₂O₃ from the Materials Project and solid Y₂O₃ from the Materials Project. Under the conditions that favour it least, it costs 7.56 eV more. Where the energy is below zero, the defect would form until it had moved the Fermi level. These energies put the crystal 22 meV per atom above its competing phases of other formulas, which is within the functional's error, so it is taken as level with them, which narrows the chemical potentials' range or fixes them.", "At a charge of +2 the defect can capture a hole from the valence-band top, which frees 3.71 eV. Its luminescence isn't settled, since its levels aren't, so these numbers are only for information. The atoms then rearrange, by 46.3 amu^½ Å in mass-weighted distance, and give 0.64 eV to phonons, so the emission peaks at 3.07 eV. Of that relaxation, 0.17 eV is the correction for the cell's size, mostly for the ions' polarisation beyond it. The motion and its forces are only those within the cell. An atom moves by 1.5 Å or more, so that distance is too long if a like site lies nearer. By the forces that set off that motion, the phonons' mean energy is 60 meV, and so the Huang–Rhys factor is 11. That makes the band 0.46 eV wide at half its height in the cold, and 0.51 eV at 300 K. The two states' parabolas cross 3.7 eV up, which is the classical barrier to capture without light. Any error in HSE06's gap passes into these energies.", "At a charge of −1 at least one starting structure didn't settle, or rearranged the whole cell, and is left out. The spin isn't settled, since with three unpaired electrons the charge of 0 lies only about 0.03 eV higher than with one. Much of the conduction-band bottom lies on La, whose 4f levels r²SCAN misplaces, so the defect's levels are less sure than usual."], "on_the_method": {"known_error": "This sort of defect wasn't checked systematically, but donors' levels deeper than 0.1 eV were 0.4 eV from measured ones on average, and anion vacancies' 0.6 eV; formation energies were 0.5 eV off for Schottky and Frenkel pairs, nearly all in halides, and a like calculation of neutral oxygen vacancies was 0.8 eV off."}}, "run_times": {"this_property": ["Our DFT code, r²SCAN single point (40 atoms, 24 k-points): 25 s on 16 vCPUs (Intel Xeon).", "Our DFT code, HSE06 single point with band energies (40 atoms, 2×2×2 k-mesh, bands at 1 k-point): 6.3 min on 16 vCPUs (Intel Xeon).", "Our DFT code, r²SCAN single point with band energies (40 atoms, 3×3×3 k-mesh, bands at 4 k-points): 33 s on 16 vCPUs (Intel Xeon).", "Our DFT code, r²SCAN DFPT Γ-point phonons, permittivity and Born charges with their ground state (40 atoms, 24 k-points, further k-points of its own for the field's response): 4.6 min on 16 vCPUs (AMD EPYC).", "pydefect, finite-size charge corrections, 27 runs: 2 to 4 s each on 4 vCPUs, summing to 76 s.", "Its runs, timed or not, include those on the perfect crystal, and any on an element, but not those behind its hull of competing phases."]}}